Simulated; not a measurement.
{"formula": "Li(O2)4", "space_group": "P2/m", "property": "orbital make-up of the electronic states", "method": {"name": "r²SCAN+rVV10, with Löwdin's projections of the states", "program": "our DFT code", "known_error": "In our tests on 61 crystals, our DFT code and VASP agreed within 0.05 eV on a centre and 1 point on a share nine times in ten, but another choice of orbitals often changes a share by 10 to 60% of itself, and typically moves a centre by 0.1 eV, or by 0.3 for an early metal's d and 0.7 for a metal's p."}, "notes": ["Our DFT code projects the states on free atoms' orbitals, made orthogonal by Löwdin's method, and our own script averages over energy, so counts and shares are approximate.", "A shell's centre is the mean energy of the middle 80% of its filled states, over all its element's atoms, and its marks are the means around their 10% and 90% points. Its count includes its share of the bonds, so a formally empty shell has one too.", "What a shell has below the lowest energy that is counted, as in the 2s bands of N, O and F, is left out, so its count can be short.", "Energies are from the Fermi level, and states are counted down to −12 eV. A shell may have gaps between its marks, so its centre is a mean and needn't be a level. Weight in a distant band can pull a mark far out, and the centre too.", "Densities of states are of both spins, and are converged to about 5%, except beside narrow peaks and in dips. Those at the Fermi level are averaged over about 0.1 eV, so beside a steep edge they take in its tail.", "The rest of the states lies in shells that aren't named, such as most elements' outer s, or in no orbital, as between the atoms. Most metals' empty p shells aren't projected on, so their neighbours' counts and shares take in part of that weight.", "The remaining notes are on the crystal's structure and ground state.", "r²SCAN+rVV10 can give a metal moments that are too large, or that the real one lacks, and can choose the wrong order."], "caution": "The crystal's structure or ground state is in some doubt; see the notes after the results.", "values": {"filled_shells": {"O 2p": {"electrons_per_atom": 3.9, "centre_eV": -5.98, "lower_mark_eV": -9.0, "upper_mark_eV": -1.5}}, "states_at_the_fermi_level_per_eV_per_atom": 0.14, "mean_states_per_eV_per_atom_in_ranges_from_the_fermi_level": {"−1.5 to 0 eV": 0.24, "−0.3 to 0 eV": 0.3, "0 to 0.3 eV": 0.083, "0 to 1.5 eV": 0.39}, "shares_at_the_fermi_level_percent": {"O 2p": 97, "the rest": 3}, "states_at_the_fermi_level_per_eV_per_atom_of_its_element": {"O 2p": 0.15}}, "structure": {"cell": {"a": 4.127, "b": 5.707, "c": 4.862, "beta": 113.87}, "sites": [["Li", "1a", 0, 0, 0], ["O", "2m", 0.3346, 0, 0.4492], ["O", "2n", 0.3407, 0.5, 0.4442], ["O", "4o", 0.3366, 0.2509, 0.9455]], "relaxed_in": "r²SCAN+rVV10", "starting_structure": "a calculated one from the Alexandria database"}, "ground_state": {"method": "r²SCAN+rVV10", "program": "our DFT code", "energy_above_hull_meV_per_atom": 51, "magnetic_order": "antiferromagnetic", "kind_of_order_is_decided_in_this_method": false}, "notes_on_the_results": {"notes": ["Within 1.5 eV of the Fermi level the density of states, per eV and atom and averaged over about 0.1 eV, is highest (1.22) at +1.40 eV. Unaveraged, it is under 0.002, as in a gap or a very light band, from about −0.86 to −0.41 eV.", "The remaining notes are on the crystal's structure and ground state.", "The crystal's relaxation began in space group P1 with 9 atoms in the primitive cell, and ended within 0.03 Å of the higher symmetry of space group P2/m.", "Another structure of this formula, one from the Materials Project in space group R-3m, lies 7 meV per atom below the crystal.", "The magnetic order is undecided, since the lowest states are too close to rank with confidence.", "The crystal's O₂ or O₃ groups have unpaired electrons, which r²SCAN+rVV10 spreads into a band. The superoxides of K, Rb and Cs are really insulators (Kováčik et al., 2012, arXiv:1206.1423), and this crystal may well be one too."]}, "run_times": {"this_property": ["Our DFT code, r²SCAN+rVV10 single point with density of states (18 atoms, 240 k-points, 1,512-point k-mesh for the density of states, spin-polarised): 1.8 min on 16 vCPUs (AMD EPYC)."]}}